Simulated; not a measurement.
{"formula": "Ca3Y3AgS8", "space_group": "R-3m", "property": "band gap", "method": {"name": "HSE06, without phonons or spin–orbit coupling, but for the values that name the coupling", "program": "dft", "known_error": "In our tests on 80 compounds of Cu or Ag, HSE06 missed the measured gap by 0.35 eV on average, and was usually too narrow."}, "notes": ["Coordinates of k are in the reciprocal axes of the conventional cell."], "values": {"band_gap_eV": 1.1, "gap_type": "indirect", "valence_top_at": "zone-boundary point k = (0, 0.5, 1)", "conduction_bottom_at": "Γ", "least_direct_gap_eV": 1.29, "least_direct_gap_at": "zone-boundary point k = (0, 0.5, 1)", "band_gap_with_spin_orbit_eV": 1.09}, "structure": {"cell": {"a": 7.891, "c": 19.475}, "sites": [["Ag", "3a", 0, 0, 0], ["Ca", "9d", 0.5, 0, 0.5], ["Y", "9e", 0.5, 0, 0], ["S", "6c", 0, 0, 0.2522], ["S", "18h", 0.1624, 0.8376, 0.5864]], "relaxed_in": "r²SCAN", "starting_structure": "a calculated one from the Alexandria database"}, "ground_state": {"method": "r²SCAN", "program": "dft", "energy_above_hull_meV_per_atom": 98, "band_gap_eV": 0.47, "magnetic_order": "none"}, "notes_on_the_results": {"notes": ["The gap with spin–orbit coupling is HSE06's, less the 0.01 eV that the coupling takes from the gap in r²SCAN on this structure."]}, "run_times": {"this_property": ["HSE06 single point with band energies (15 atoms, 50 k-points, bands at 2 k-points): 37 s on 16 vCPUs (AMD EPYC).", "r²SCAN+SOC single point with band energies (15 atoms, 50 k-points, with a search for the band edges over many further k-points): 18 s on 16 vCPUs (AMD EPYC).", "Together these used 15 vCPU-minutes.", "Of these, the runs added for a study of the band edges with spin–orbit coupling (methods run: r²SCAN+SOC) used 4.8 vCPU-minutes.", "A calculation may also rest on runs that weren't added for it."]}}